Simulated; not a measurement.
{"series": "The residual resistivity of TiSi2 (C49) with vacancies on sites of Ti", "what_changes": "their number", "about": "These values are gathered from the members' own records, and the series may have further members that aren't given here. A pair of members is compared in the methods that have both. The methods disagree on it if two put it in opposite orders, each by more than any stated margin, and it's otherwise too close to tell if one is within that margin. Signs are counted likewise. A percentage is null where the mean size is within the margin. Agreement between methods doesn't show that they're right.", "quantities": [{"quantity": "the residual resistivity, in µΩ·cm", "methods_and_checks": ["The Kubo–Greenwood formula on plane-wave DFT in VASP, with our own extrapolation from an added scattering rate η to none, in three random supercells of about 200 sites, with their atoms at rest after relaxations by a learned potential and then PBEsol. The cells' scatter leaves a value unsure by several per cent or more, in all the methods alike, so close members' order is unsure. We didn't calculate whether a crystal would hold so much disorder. We compared about 680 of our results with about 3 defects for each 100 sites, in PBEsol, with the dilute limit by another method and program, which they needn't match exactly. In hosts with ample carriers, about 530 defects with no spin gave a median of 0.99 times that limit, with four fifths between 0.78 and 1.22 times, and all between 0.3 and 2.5. Another 70 weak scatterers, whose limit is under 5 µΩ·cm, gave 0.8 to 2.3 times, and 34 that were run with spin 0.2 to 1.9. In semimetals and other hosts with few carriers, 46 gave 0.1 to 3.3 times. That leaves out the cases that we call unresolved and ten whose guests lay in another place, and no larger amount was compared. The functionals share these errors, so their spread is no bound on them. This method narrowly passed its lab check on crystals. r²SCAN (or PBEsol, for three with moments) was off by a factor of 1.32 on average, where our limit for passing is 1.35, against the measured residual resistivities of 21 crystals with 2 to 26% of vacancies or solutes. It gave 0.6 to 1.3 times the measured value, but 3.5 times for one nitride whose perfect crystal is unstable. It put in the right order all ten pairs that differ only in amount, and whose measured values differ by over 20%. None had interstitials or exchanged atoms, and none was of NiAl, TiN, Ru, Mo, Rh or Ir."], "members": [{"member": "3.0 for each 100 of all its sites, which is 9% of its Ti sites", "r²SCAN": 147.0, "PBEsol": 148.0, "LDA": 150.0}, {"member": "6.1 for each 100 of all its sites, which is 18% of its Ti sites", "r²SCAN": 165.0, "PBEsol": 164.0, "LDA": 166.0}, {"member": "12.1 for each 100 of all its sites, which is 36% of its Ti sites", "note": "A cell changed its shape by 3%, which a film's surroundings might not allow.", "r²SCAN": 155.0, "PBEsol": 152.0, "LDA": 153.0}], "agreement": {"margin": 2.0, "all methods": {"on_each_member's_sign": {"agree": 3, "disagree": 0}, "on_each_pair's_order": {"agree": 3, "disagree": 0}}, "PBEsol against r²SCAN": {"on_each_member's_sign": {"agree": 3, "disagree": 0}, "on_each_pair's_order": {"agree": 3, "disagree": 0}, "mean_difference": -1.0, "mean_absolute_difference_as_percent_of_the_mean_size": 1.1, "mean_absolute_difference_in_changes_between_members_as_percent_of_their_mean_size": 22.2}, "LDA against r²SCAN": {"on_each_member's_sign": {"agree": 3, "disagree": 0}, "on_each_pair's_order": {"agree": 3, "disagree": 0}, "mean_difference": 0.667, "mean_absolute_difference_as_percent_of_the_mean_size": 1.3, "mean_absolute_difference_in_changes_between_members_as_percent_of_their_mean_size": 27.8}}}]}